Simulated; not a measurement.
{"formula": "Ni9AlSi2", "space_group": "P4/mmm", "property": "plasma frequency and Fermi velocity", "method": {"name": "r²SCAN", "program": "The DFT code and BoltzTraP2 26.3.1", "known_error": "In our tests on 28 metals, its plasma frequencies missed the measured ones by 13% in the median and were mostly too high, most of all in the magnets Fe and FeSn, at 1.7 and 2.6 times the measured."}, "notes": ["BoltzTraP2 interpolated the bands from 164 irreducible k-points. The sums over the Fermi surface are at 300 K, without spin–orbit coupling. The plasma frequency is Drude's, unscreened. All electrons are taken to have one mean free path λ, which isn't calculated. Correlations that make electrons heavier are left out.", "These are the figures of the magnetic order that is given, and can change much with that order."], "caution": "The crystal's structure or ground state is in some doubt; see the notes after the results.", "values": {"plasma_frequency_eV": 2.24, "rms_fermi_velocity_1e5_m_per_s": 1.77, "resistivity_times_mean_free_path_1e-16_ohm_m2": 21.2, "lowest_plasma_frequency_eV": 2.04, "highest_plasma_frequency_eV": 2.33, "resistivity_times_mean_free_path_along_best_axis_1e-16_ohm_m2": 19.6, "resistivity_times_mean_free_path_along_worst_axis_1e-16_ohm_m2": 25.0, "spin_polarisation_of_current_percent": 6}, "structure": {"cell": {"a": 3.485, "c": 10.455}, "sites": [["Ni", "1a", 0, 0, 0], ["Ni", "2e", 0, 0.5, 0.5], ["Ni", "2g", 0, 0, 0.3364], ["Ni", "4i", 0, 0.5, 0.172], ["Al", "1c", 0.5, 0.5, 0], ["Si", "2h", 0.5, 0.5, 0.3332]], "relaxed_in": "r²SCAN", "starting_structure": "a calculated one from the Alexandria database"}, "ground_state": {"method": "r²SCAN", "program": "dft", "energy_above_hull_meV_per_atom": 1, "magnetic_order": "ferromagnetic", "kind_of_order_is_decided_in_this_method": false}, "notes_on_the_results": {"notes": ["The plasma frequency is 2.33 eV in the ab plane and 2.04 along c, with a root mean square of 2.24.", "The resistivity times λ is 19.6 × 10⁻¹⁶ Ω m² in the ab plane and 25.0 along c, with a harmonic mean of 21.2.", "The mean plasma frequency is 1.63 eV for the majority spin and 1.53 eV for the minority spin, which add in squares. In these sums the two spins have 0.08 and 0.57 states per eV and atom, with root-mean-square velocities of 3.75 and 1.30 × 10⁵ m/s. With one relaxation time, the current's spin polarisation is 6%, in favour of the majority spin.", "The remaining notes are on the crystal's structure and ground state.", "The magnetic order is undecided, since the lowest states are too close to rank with confidence. DFT often gives a metal weak moments that the real one lacks, so this one's may not be real."]}, "run_times": {"this_property": ["r²SCAN single point with band energies, 3 runs (12 atoms, 784 k-points, spin-polarised): from 17 s (bands at 72 k-points) to 39 s (bands at 320 k-points) on 16 vCPUs (AMD EPYC), summing to 83 s.", "BoltzTraP2, band interpolation and Boltzmann transport, 2 runs (12 atoms): 7 s (22 bands, 72 irreducible k-points) and 7 s (24 bands, 164 irreducible k-points) on 4 vCPUs (AMD EPYC).", "Together these used 23 vCPU-minutes."]}}